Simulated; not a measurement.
{"formula": "Ta2Nb3Mo3", "space_group": "Immm", "property": "electric field gradients and quadrupole couplings", "method": {"name": "r²SCAN", "program": "dft", "known_error": "In our tests on 74 crystals, 83 quadrupole couplings of various elements lay typically 10% from the measured ones, and within 25% four times in five, though small ones can be far off."}, "notes": ["The gradients are for atoms at rest. Vzz is the tensor's principal value of largest size. A coupling is the size of eQVzz/h, for the isotope's tabulated quadrupole moment Q (Stone, IAEA, INDC(NDS)-0833, 2021). A site's number counts its element's sites in the structure's order.", "Spin–orbit coupling is left out, which can move the gradients at and beside Ta. In our tests it moved some heavy elements' by next to nothing, and Bi's in Bi₂Se₃ by over half."], "caution": "Some of these results are doubtful; see the notes after them.", "values": {"sites": {"Ta": {"Vzz_1e21_V_per_m2": -4.04, "asymmetry": 0.18, "isotope": "181Ta", "quadrupole_coupling_size_MHz": 310, "highest_NQR_line_MHz": 66.2}, "Nb1": {"Vzz_1e21_V_per_m2": -1.24, "asymmetry": 0.73, "Vzz_axis": "along b", "isotope": "93Nb", "quadrupole_coupling_size_MHz": 9.59, "highest_NQR_line_MHz": 1.53}, "Nb2": {"Vzz_1e21_V_per_m2": -1.69, "asymmetry": 0.23, "Vzz_axis": "along b", "isotope": "93Nb", "quadrupole_coupling_size_MHz": 13.1, "highest_NQR_line_MHz": 2.17}, "Mo1": {"Vzz_1e21_V_per_m2": 1.08, "asymmetry": 0.05, "isotope": "95Mo", "quadrupole_coupling_size_MHz": 0.575, "highest_NQR_line_MHz": 0.172}, "Mo2": {"Vzz_1e21_V_per_m2": -0.61, "asymmetry": 0.95, "isotope": "95Mo", "quadrupole_coupling_size_MHz": 0.325, "highest_NQR_line_MHz": 0.087}}}, "structure": {"cell": {"a": 3.234, "b": 4.651, "c": 18.101}, "sites": [["Ta", "4i", 0, 0, 0.2456], ["Nb", "2a", 0, 0, 0], ["Nb", "4j", 0.5, 0, 0.3781], ["Mo", "2c", 0.5, 0.5, 0], ["Mo", "4j", 0.5, 0, 0.1248]], "relaxed_in": "r²SCAN", "starting_structure": "a calculated one from the Alexandria database"}, "ground_state": {"method": "r²SCAN", "program": "dft", "energy_above_hull_meV_per_atom": 27, "magnetic_order": "none"}, "notes_on_the_results": {"notes": ["At Nb1, a coarser mesh of k-points changes the gradient by 11%.", "By Löwdin's projections, Nb1's d orbitals hold 4.26 electrons, and dxy + dx²−y² − (dxz + dyz)/2 − dz² is 0.00, with z along the axis of Vzz; Nb2's d orbitals hold 4.28 electrons, and dxy + dx²−y² − (dxz + dyz)/2 − dz² is +0.05, with z along the axis of Vzz. These counts move charge from anions to cations, so they compare only between sites with like neighbours, and to about 0.03 electron. A positive imbalance makes Vzz more positive, but uneven p orbitals, which aren't counted, often outweigh it.", "At Ta, Mo1 and Mo2, a coarser mesh of k-points may change the gradient by up to a quarter, or by 0.04 × 10²¹ V/m² where it is small.", "Where the asymmetry is near 1, Vzz's sign and axis say little."]}, "run_times": {"this_property": ["r²SCAN single point with electric field gradients, 2 runs (8 atoms): 13 s (1,620 k-points) and 25 s (3,125 k-points) on 16 vCPUs (AMD EPYC).", "r²SCAN single point (8 atoms, 640 k-points): 38 s on 4 vCPUs (AMD EPYC).", "Together these used 13 vCPU-minutes."]}}